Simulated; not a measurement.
{"formula": "Ca4PdAg", "space_group": "C2/c", "property": "relaxed structure and formation energy", "method": {"name": "r²SCAN", "program": "dft", "known_error": "On alloys and other crystals with few anions or none in our tests, it missed measured formation enthalpies by 0.05 eV per atom and volumes by 1.5% on average. Its competing phases and elements may have used any of our builds. Put on one zero, their energies agreed within 0.13 meV per atom in nine of ten, but about one magnetic run in fifty ended in another state."}, "notes": ["A learned potential took the relaxation's first steps, and DFT finished it. No distortion of lower symmetry was looked for, except any that an order of spins or orbitals brings, so the crystal may be unstable against one.", "The hull is built from a list of measured and predicted phases of these elements, in the same method. Most of those were relaxed by a learned potential and then loosely by DFT, which in a few left the potential's cell as it was.", "In our tests the cohesive energies of 22 transition metals missed by 0.4 eV per atom on average, and a compound carries its elements' errors in proportion.", "The states at the Fermi level are averaged over about 0.1 eV.", "A label such as Ca1 counts that element's sites, in the structure's order.", "The formation energy is relative to fcc Ca, fcc Pd (ferromagnetic in r²SCAN, unlike the real metal; the moments lower that metal by about 10 meV per Pd atom) and fcc Ag.", "Our list of phases has no other structure of this formula, so none was compared."], "values": {"formation_energy_eV_per_atom": -0.363, "energy_above_hull_meV_per_atom": 31, "cohesive_energy_eV_per_atom": 2.91, "band_gap_eV": 0.0, "states_at_fermi_level_per_eV_per_atom": 0.57, "unenhanced_sommerfeld_coefficient_mJ_per_K2_per_mol_of_atoms": 1.33, "density_g_per_cm3": 3.42, "volume_Å3_per_atom": 30.29, "magnetic_order": "none", "dimensions_of_bonding": 3, "is_polar": false, "nearest_neighbours_Å": {"Ca–Pd": 2.95, "Ca–Ag": 3.09}, "neighbours": {"Ca1": "2 Pd at 3.09 and 3.13 Å, 2 Ag at 3.17 and 3.23 Å and 8 Ca at 3.54 to 3.98 Å", "Ca2": "2 Pd at 2.95 and 3.01 Å, 2 Ag at 3.09 and 3.28 Å and 9 Ca at 3.54 to 3.98 Å", "Pd": "8 Ca at 2.95 to 3.13 Å and 2 Pd at 3.34 Å", "Ag": "8 Ca at 3.09 to 3.28 Å"}, "lowest_mixture_of_other_formulas": [{"formula": "Ca5Pd2", "space_group": "C2/c", "share_of_atoms": 0.467, "formation_energy_eV_per_atom": -0.484, "structure_is_from": "the Materials Project"}, {"formula": "Ca5Ag3", "space_group": "I4/mcm", "share_of_atoms": 0.4, "formation_energy_eV_per_atom": -0.257, "structure_is_from": "the Materials Project"}, {"formula": "Ca5Pd2Ag", "space_group": "I4/mcm", "share_of_atoms": 0.133, "formation_energy_eV_per_atom": -0.491, "structure_is_from": "Alexandria"}], "energy_above_that_mixture_meV_per_atom": 31}, "structure": {"cell": {"a": 9.466, "b": 13.82, "c": 6.685, "beta": 123.76}, "sites": [["Ca", "8f", 0.1218, 0.1764, 0.0951], ["Ca", "8f", 0.2049, 0.4398, 0.2736], ["Pd", "4e", 0, 0.0021, 0.25], ["Ag", "4e", 0, 0.6358, 0.25]], "relaxed_in": "r²SCAN", "before_relaxation": {"source": "a guess, made by putting other elements into a known structure and scaling its cell", "space_group": "C2/c", "cell": {"a": 9.532, "b": 13.816, "c": 6.775, "beta": 124.39}, "sites": [["Ca", "8f", 0.124, 0.1777, 0.0937], ["Ca", "8f", 0.2004, 0.4409, 0.2664], ["Pd", "4e", 0, 0.0033, 0.25], ["Ag", "4e", 0, 0.6356, 0.25]]}}, "notes_on_the_results": {"notes": ["No lower state came from starting with parallel or opposed spins."]}, "run_times": {"relaxation_and_ground_state": ["The learned potential PET-MAD, first guess at the structure, which DFT may not use (12 atoms): 8 s on 4 vCPUs (AMD EPYC).", "r²SCAN single point, 2 runs (12 atoms): 18 s (90 k-points, light settings) and 50 s (36 k-points, spin-polarised) on 4 vCPUs (Intel Xeon).", "r²SCAN single point, 9 runs (12 atoms): from 13 s to 41 s (both of those: 90 k-points, spin-polarised, light settings) on 16 vCPUs, summing to 3.2 min.", "r²SCAN relaxation (12 atoms, 120 k-points, 4 steps): 12 s on 16 vCPUs (Intel Xeon).", "r²SCAN single point with band energies (12 atoms, 120 k-points, bands at 200 k-points): 38 s on 16 vCPUs (Intel Xeon).", "Together these used 69 vCPU-minutes."]}}